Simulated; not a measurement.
{"formula": "Ga8As7P", "space_group": "F-43m", "property": "electric field gradients and quadrupole couplings", "method": {"name": "r²SCAN", "program": "dft", "known_error": "In our tests on 74 crystals, 83 quadrupole couplings of various elements lay typically 10% from the measured ones, and within 25% four times in five, though small ones can be far off."}, "notes": ["The gradients are for atoms at rest. Vzz is the tensor's principal value of largest size. A coupling is the size of eQVzz/h, for the isotope's tabulated quadrupole moment Q (Stone, IAEA, INDC(NDS)-0833, 2021). A site's number counts its element's sites in the structure's order.", "The remaining notes are on the crystal's structure and ground state.", "The gap in r²SCAN is typically 20 to 30% too narrow, by our tests."], "caution": "Some of these results are doubtful; see the notes after them.", "values": {"sites": {"Ga1": {"Vzz_1e21_V_per_m2": 0.075, "asymmetry": 0.0, "isotope": "69Ga", "quadrupole_coupling_size_MHz": 0.31, "highest_NQR_line_MHz": 0.155}, "Ga2": {"Vzz_1e21_V_per_m2": -0.48, "asymmetry": 0.0, "isotope": "69Ga", "quadrupole_coupling_size_MHz": 1.97, "highest_NQR_line_MHz": 0.986}, "As1": {"Vzz_1e21_V_per_m2": 0.0}, "As2": {"Vzz_1e21_V_per_m2": 1.1, "asymmetry": 0.08, "Vzz_axis": "along ⟨110⟩", "isotope": "75As", "quadrupole_coupling_size_MHz": 8.28, "highest_NQR_line_MHz": 4.14}, "P": {"Vzz_1e21_V_per_m2": 0.0}}}, "structure": {"cell": {"a": 11.278}, "sites": [["Ga", "16e", 0.1251, 0.1251, 0.1251], ["Ga", "16e", 0.6227, 0.6227, 0.6227], ["As", "4a", 0, 0, 0], ["As", "24g", -0.0001, 0.25, 0.25], ["P", "4b", 0.5, 0.5, 0.5]], "relaxed_in": "r²SCAN", "starting_structure": "an ordered model of a disordered alloy, made by putting other elements into a structure from the Materials Project or the Crystallography Open Database and relaxing it with the learned potential PET-OMat"}, "ground_state": {"method": "r²SCAN", "program": "dft", "energy_above_hull_meV_per_atom": 3, "magnetic_order": "none"}, "notes_on_the_results": {"notes": ["By Löwdin's projections, As2's p orbital along the axis of Vzz holds 1.21 electrons, and the two across it 1.21 each on average. These counts move charge from anions to cations, so they compare only between sites with like neighbours, and to about 0.03 electron. In our tests an imbalance of under 0.2 electron followed the gradient poorly."]}, "run_times": {"this_property": ["r²SCAN single point with electric field gradients (16 atoms, 5×5×5 k-mesh): 13 s on 4 vCPUs (AMD EPYC).", "r²SCAN single point (16 atoms, 5×5×5 k-mesh): 19 s on 4 vCPUs (AMD EPYC).", "Together these used 2.1 vCPU-minutes."]}}